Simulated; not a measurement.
{"formula": "YCo2RuC", "space_group": "P4/mmm", "property": "magnetocrystalline anisotropy and orbital moments", "method": {"name": "r²SCAN with spin–orbit coupling, in the projected form, by second variation, summed by tetrahedra, without the spins' canting", "program": "dft", "known_error": "On 20 ferromagnetic metals in our tests, given their measured structures and orders, it had the measured easy direction for 16 and the anisotropy constant within a factor of two for 10, but another order can reverse its sign. r²SCAN has no unique form for spins that can tilt. On 60 random magnets with small cells, in the DFT code but with smearing, older PAW data and coarser k-meshes, the spin–orbit part in its multicollinear form, which we trust less, differed from the projected form's by a median of 21%, and had the other sign for 6."}, "notes": ["The anisotropy is for 0 K, and includes the dipolar energy. We haven't tested the orbital moments against measurements.", "The remaining notes are on the crystal's structure and ground state.", "r²SCAN puts the magnetic metals Cr, Fe and Co too low in energy beside many of their compounds, so one that has been made can seem unstable, most of all where that element is among its competing phases.", "r²SCAN can give a metal moments that are too large, or that the real one lacks, and can choose the wrong order."], "values": {"anisotropy_constant_MJ_per_m3": -0.87, "anisotropy_energy_meV_per_magnetic_atom": -0.17, "easy_plane_at_right_angles_to": "c", "direction_is_clear_of_the_k_point_error": true, "orbital_moments_μB": {"spins along c": {"Co": 0.023}, "spins along a": {"Co": 0.043}}}, "structure": {"cell": {"a": 3.961, "c": 4.095}, "sites": [["Y", "1a", 0, 0, 0], ["Co", "2e", 0, 0.5, 0.5], ["Ru", "1c", 0.5, 0.5, 0], ["C", "1d", 0.5, 0.5, 0.5]], "relaxed_in": "r²SCAN", "starting_structure": "a calculated one from the Alexandria database"}, "ground_state": {"method": "r²SCAN", "program": "dft", "energy_above_hull_meV_per_atom": 146, "magnetic_order": "antiferromagnetic"}, "notes_on_the_results": {"notes": ["In the calculated order, spins are parallel out to 3.96 Å, and opposed in all of the Co–Co pairs at 4.10 Å and in all at 4.96 Å. The real crystal's pattern can be another.", "Spin–orbit coupling is added to the collinear state by second variation. In r²SCAN the spin moments within atomic spheres are Co ±1.19 μB.", "The spins lie in the plane at right angles to c. Along c they cost 0.175 meV per magnetic atom more, so K = −0.87 MJ/m³, to within about 0.01 from the k-points and how they are summed.", "In meV per magnetic atom, the energy along a less that along c is made of −0.152 from spin–orbit coupling in second variation with smearing, −0.003 from removing the smearing and −0.020 from the dipolar fields between the atoms (without a sample's shape). Half the change in each element's spin–orbit energy is Y +0.010, Co −0.185, Ru +0.026, C +0.000. That splits what two elements cause together equally between them, and would add up to the first part if second order were exact.", "Orbital moments are means over a site's atoms, projected on orthogonalised (Löwdin) atomic orbitals, in second variation, and positive where parallel to the atom's spin.", "The dipolar part is summed over the spin density of the run without spin–orbit coupling. It leaves out each atom's field on itself, taking an atom to be all the points that lie nearest to it. With touching spheres as the atoms, it would be −0.019 meV per magnetic atom, in place of −0.020.", "In its projected form, r²SCAN sees the spin density only along the direction that is being tested, so a tilt of the spins away from that direction has no exchange field. Symmetry lets the spins cant when they lie along some of these directions. The projected form leaves out the energy of that canting, which can exceed the whole anisotropy, and reverse its sign.", "The finest k-mesh has 3,456 points. The directions' energies are summed on it by tetrahedra, which have no smearing but converge more slowly with the k-mesh. The density, the spin and orbital moments and the elements' shares have a Gaussian smearing of 0.1 eV. The PAW data and the cutoff, of 561 eV, are the defaults of the DFT code."]}, "run_times": {"this_property": ["r²SCAN single point (10 atoms, 432 k-points, spin-polarised): 43 s on 4 vCPUs (Intel Xeon).", "NumPy and SciPy, dipolar sum over the spin density: 8 s on 4 vCPUs (Intel Xeon).", "r²SCAN single point with force-theorem magnetic anisotropy, continued from the converged state (10 atoms, 432 k-points, 3,456-point k-mesh for the non-self-consistent bands, spin-polarised): 4.0 min on 4 vCPUs (Intel Xeon).", "Together these used 19 vCPU-minutes."]}}